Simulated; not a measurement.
{"formula": "In3Ga7Sn2", "space_group": "P2/m", "property": "orbital make-up of the electronic states", "method": {"name": "r²SCAN, with Löwdin's projections of the states", "program": "our DFT code", "known_error": "In our tests on 61 crystals, our DFT code and VASP agreed within 0.05 eV on a centre and 1 point on a share nine times in ten, but another choice of orbitals often changes a share by 10 to 60% of itself, and typically moves a centre by 0.1 eV, or by 0.3 for an early metal's d and 0.7 for a metal's p."}, "notes": ["Our DFT code projects the states on free atoms' orbitals, made orthogonal by Löwdin's method, and our own script averages over energy, so counts and shares are approximate.", "A shell's centre is the mean energy of the middle 80% of its filled states, over all its element's atoms, and its marks are the means around their 10% and 90% points. Its count includes its share of the bonds, so a formally empty shell has one too.", "Energies are from the Fermi level, and states are counted down to −17 eV. A shell may have gaps between its marks, so its centre is a mean and needn't be a level. Weight in a distant band can pull a mark far out, and the centre too.", "Densities of states are of both spins, and are converged to about 5%, except beside narrow peaks and in dips. Those at the Fermi level are averaged over about 0.1 eV, so beside a steep edge they take in its tail.", "The rest of the states lies in shells that aren't named, such as most elements' outer s, or in no orbital, as between the atoms.", "These states are calculated without spin–orbit coupling, which would split In 5p and Sn 5p.", "The remaining notes are on the crystal's structure and ground state.", "r²SCAN puts grey tin, the reference for Sn, about 0.1 eV per atom too far below white tin, the metal (against the real difference in Mehl et al., arXiv:2010.07168). So a metal's formation energy can be about 0.1 eV too high for each Sn atom, as our fit to measured intermetallics also finds, with a wide scatter. That changes its energy above the hull only where elemental Sn is a competing phase."], "caution": "The crystal's structure or ground state is in some doubt; see the notes after the results.", "values": {"filled_shells": {"In 5s": {"electrons_per_atom": 1.2, "centre_eV": -4.72, "lower_mark_eV": -8.9, "upper_mark_eV": -1.2}, "In 5p": {"electrons_per_atom": 1.6, "centre_eV": -3.88, "lower_mark_eV": -9.0, "upper_mark_eV": -0.6}, "Ga 4s": {"electrons_per_atom": 1.2, "centre_eV": -5.7, "lower_mark_eV": -9.7, "upper_mark_eV": -1.5}, "Ga 4p": {"electrons_per_atom": 1.9, "centre_eV": -3.74, "lower_mark_eV": -8.7, "upper_mark_eV": -0.6}, "Sn 5s": {"electrons_per_atom": 1.4, "centre_eV": -6.68, "lower_mark_eV": -9.9, "upper_mark_eV": -1.9}, "Sn 5p": {"electrons_per_atom": 2.3, "centre_eV": -3.17, "lower_mark_eV": -7.6, "upper_mark_eV": -0.5}}, "states_at_the_fermi_level_per_eV_per_atom": 0.43, "mean_states_per_eV_per_atom_in_ranges_from_the_fermi_level": {"−1.5 to 0 eV": 0.43, "−0.3 to 0 eV": 0.43, "0 to 0.3 eV": 0.43, "0 to 1.5 eV": 0.41}, "shares_at_the_fermi_level_percent": {"Ga 4p": 42, "Sn 5p": 17, "In 5p": 16, "Ga 4s": 12, "In 5s": 7, "Sn 5s": 3, "the rest": 2}, "states_at_the_fermi_level_per_eV_per_atom_of_its_element": {"In 5s": 0.11, "In 5p": 0.28, "Ga 4s": 0.09, "Ga 4p": 0.31, "Sn 5s": 0.083, "Sn 5p": 0.43}}, "structure": {"cell": {"a": 4.094, "b": 4.017, "c": 16.701, "beta": 94.94}, "sites": [["In", "1a", 0, 0, 0], ["In", "2n", 0.2388, 0.5, 0.6024], ["Ga", "1e", 0.5, 0.5, 0], ["Ga", "2m", 0.2424, 0, 0.4499], ["Ga", "2m", 0.1564, 0, 0.8401], ["Ga", "2n", 0.329, 0.5, 0.1485], ["Sn", "2m", 0.3884, 0, 0.2783]], "relaxed_in": "r²SCAN", "starting_structure": "a calculated one from the Alexandria database"}, "ground_state": {"method": "r²SCAN", "program": "our DFT code", "energy_above_hull_meV_per_atom": 141, "magnetic_order": "none"}, "notes_on_the_results": {"notes": ["Within 1.5 eV of the Fermi level the density of states, per eV and atom and averaged over about 0.1 eV, is highest (0.46) at −0.40 eV. Within 1.5 eV of the Fermi level it is lowest (0.39) at +0.70 eV.", "The remaining notes are on the crystal's structure and ground state.", "The crystal's relaxation moved far from the starting structure."]}, "run_times": {"this_property": ["Our DFT code, r²SCAN single point with density of states (12 atoms, 243 k-points, 1,024-point k-mesh for the density of states): 43 s on 16 vCPUs (AMD EPYC)."]}}